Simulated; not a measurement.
{"formula": "Ca3CeV4O12", "space_group": "Pm", "property": "relaxed structure and formation energy", "method": {"name": "r²SCAN+U (U = 1 eV on Ce and 1 eV on V)", "program": "dft", "known_error": "On oxides and halides of Ce and uranium in our tests, it missed measured formation enthalpies by 0.04 eV per atom on average."}, "notes": ["A learned potential took the relaxation's first steps, and DFT finished it. No distortion of lower symmetry was looked for, except any that an order of spins or orbitals brings, so the crystal may be unstable against one.", "The hull is built from a list of measured and predicted phases of these elements, in the same method. Most of those were relaxed by a learned potential and then loosely by DFT, which in a few left the potential's cell as it was.", "The energies of the metals with a U, and of O₂, F₂ and Cl₂, each have a shift that is fitted to measured formation enthalpies.", "The states at the Fermi level are averaged over about 0.1 eV.", "A label such as Ca1 counts that element's sites, in the structure's order.", "The formation energy is relative to fcc Ca, Ce's fitted energy, V's fitted energy and O₂'s fitted energy.", "Our list of phases has no other structure of this formula, so none was compared.", "The electrons with a U may settle in several states, and this is the lowest that a search found in this cell. The moment on Ce is the spin alone, without the orbital moment, which opposes the spin and is usually larger.", "r²SCAN+U can choose the wrong magnetic order, or give one to a crystal that really has none."], "caution": "Some of these results are doubtful; see the notes after them.", "structure": {"cell": {"a": 5.319, "b": 7.703, "c": 5.395, "beta": 90.1}, "sites": [["Ca", "1a", 0, 0, 0], ["Ca", "1a", 0.491, 0, 0.504], ["Ca", "1b", 0.5026, 0.5, 0.5823], ["Ce", "1b", 0.99, 0.5, 0.0798], ["V", "2c", 0.4946, 0.2449, 0.0426], ["V", "2c", 0.9973, 0.2456, 0.5425], ["O", "1a", 0.5682, 0, 0.0623], ["O", "1a", 0.9222, 0, 0.5547], ["O", "1b", 0.069, 0.5, 0.5306], ["O", "1b", 0.4281, 0.5, 0.0239], ["O", "2c", 0.2112, 0.2161, 0.2452], ["O", "2c", 0.275, 0.213, 0.7491], ["O", "2c", 0.7156, 0.2897, 0.3343], ["O", "2c", 0.7775, 0.2832, 0.8354]], "relaxed_in": "r²SCAN+U (U = 1 eV on Ce and 1 eV on V)", "before_relaxation": {"source": "a guess, made by putting other elements into another crystal's structure, and relaxing or resizing it with learned potentials", "space_group": "Pm", "cell": {"a": 5.332, "b": 7.606, "c": 5.44, "beta": 90.72}, "sites": [["Ca", "1a", 0, 0, 0], ["Ca", "1a", 0.4808, 0, 0.5011], ["Ca", "1b", 0.505, 0.5, 0.59], ["Ce", "1b", 0.9866, 0.5, 0.0902], ["V", "2c", 0.4913, 0.2442, 0.044], ["V", "2c", 0.9953, 0.2453, 0.5448], ["O", "1a", 0.5626, 0, 0.062], ["O", "1a", 0.9156, 0, 0.5611], ["O", "1b", 0.0703, 0.5, 0.5269], ["O", "1b", 0.4159, 0.5, 0.0259], ["O", "2c", 0.1994, 0.214, 0.2517], ["O", "2c", 0.28, 0.2116, 0.7556], ["O", "2c", 0.7054, 0.2919, 0.3334], ["O", "2c", 0.7852, 0.2913, 0.8392]]}}, "values": {"formation_energy_eV_per_atom": -3.032, "energy_above_hull_meV_per_atom": 0, "band_gap_eV": 0.0, "states_at_fermi_level_per_eV_per_atom": 0.18, "unenhanced_sommerfeld_coefficient_mJ_per_K2_per_mol_of_atoms": 0.41, "density_g_per_cm3": 4.93, "volume_Å3_per_atom": 11.05, "magnetic_order": "ferrimagnetic", "kind_of_order_is_decided_in_this_method": false, "net_moment_μB_per_formula_unit": 0.9, "dimensions_of_bonding": 3, "is_polar": true, "nearest_neighbours_Å": {"V–O": 1.87, "Ca–O": 2.31, "Ce–O": 2.35}, "neighbours": {"Ca1, Ca2 and Ca3": "10 O (8 at 2.31 to 2.69 and 2 at 3.02 to 3.04 Å) [2 more O at 3.20 to 3.24 Å]", "Ce": "10 O (8 at 2.35 to 2.64 and 2 at 2.99 to 3.00 Å) [2 more O at 3.22 Å]", "V1 and V2": "6 O at 1.87 to 2.00 Å [VO₆ octahedron]", "O1 and O2": "2 V at 1.93 to 1.94 Å (156° apart) and 4 Ca (2 at 2.31 to 2.44 and 2 at 3.02 to 3.04 Å)", "O3": "2 V at 2.00 Å (158° apart), 1 Ca at 2.32 Å and 2 Ce at 2.47 and 2.99 Å", "O4": "2 V at 2.00 Å (159° apart), 1 Ce at 2.35 Å and 2 Ca at 2.42 and 3.04 Å", "O5 and O8": "2 V at 1.88 to 1.99 Å (156 to 157° apart), 2 Ca at 2.40 to 2.64 Å and 1 Ce at 2.41 to 2.64 Å", "O6": "2 V at 1.87 and 1.98 Å (158° apart) and 3 Ca (1 at 2.40, 1 at 2.58 and 1 at 2.68 Å)", "O7": "2 V at 1.90 and 1.99 Å (154° apart), 2 Ca at 2.39 and 2.69 Å and 1 Ce at 2.58 Å"}, "shortest_distances_of_other_pairs_Å": {"Ca–V": 3.11, "Ce–V": 3.17, "Ca–Ce": 3.73, "Ca–Ca": 3.74, "V–V": 3.77}, "lowest_mixture_of_other_formulas": [{"formula": "CaVO3", "space_group": "P2_1/c", "share_of_atoms": 0.5, "formation_energy_eV_per_atom": -2.946, "structure_is_from": "the Materials Project"}, {"formula": "CaCeV2O6", "space_group": "Pc", "share_of_atoms": 0.5, "formation_energy_eV_per_atom": -3.11, "structure_is_by_analogy": true}], "energy_above_that_mixture_meV_per_atom": -3}, "notes_on_the_results": {"notes": ["Through its 10 O, Ca1 shares faces with 2 Ca and 4 V, edges with 2 Ca, 2 Ce and 4 V, and corners with 8 Ca. Through its 10 O, Ca2 shares faces with 2 Ca and 4 V, edges with 4 Ca and 4 V, and corners with 4 Ca and 4 Ce. Through its 10 O, Ca3 shares faces with 2 Ce and 4 V, edges with 2 Ca, 2 Ce and 4 V, and corners with 8 Ca. Through its 10 O, Ce shares faces with 2 Ca and 4 V, edges with 4 Ca and 4 V, and corners with 4 Ca and 4 Ce. Through its 6 O, each V shares faces with 3 Ca and 1 Ce, edges with 3 Ca and 1 Ce, and corners with 6 V (V–O–V 154 to 159°).", "The relaxed crystal is itself among the listed phases, one built by analogy with a form of Ca₃YTi₄O₁₂.", "The magnetic order is undecided, since most of the net moment is that of Ce spins, alone or in chains or layers, on which the other spins' couplings largely cancel, and no order was obtained that differs only in that these alternate.", "Against the structure on which the magnetic orders were first compared, the lowest one's relaxation strains the crystal by up to 1.3% and shifts atoms by up to 0.09 Å.", "Occupations of the f and d shells' natural orbitals, out of 1 for each spin, with U = 1 eV on Ce and 1 eV on V: Ce, majority 0.86, 0.04, 0.03, 0.02 × 2, 0.01 × 2 and minority 0.04, 0.03, 0.02 × 2, 0.01 × 3; V1, majority 0.96, 0.47, 0.33, 0.27, 0.25 and minority 0.29, 0.26, 0.17, 0.14, 0.12; V2, majority 0.95, 0.45, 0.33, 0.27, 0.25 and minority 0.29, 0.26, 0.18, 0.15, 0.12.", "The crystal comes out as a metal with its U, which suits insulators: a U favours moments, and an order of charges or orbitals that would open a gap can be missed."]}, "run_times": {"relaxation_and_ground_state": ["The learned potential PET-OMat, first guess at the structure, which DFT may not use (20 atoms): 12 s on 4 vCPUs (AMD EPYC).", "r²SCAN+U single point, 5 runs (20 atoms): from 59 s (24 k-points, spin-polarised, light settings) to 4.3 min (36 k-points, spin-polarised) on 4 vCPUs (Intel Xeon), summing to 12 min.", "r²SCAN+U single point, 40 runs (spin-polarised): from 50 s (20 atoms, 96 k-points, light settings) to 28 min (40 atoms, 48 k-points, light settings) on 16 vCPUs, summing to 5.8 h.", "r²SCAN+U single point, 2 runs (spin-polarised): 15 min (20 atoms, 392 k-points) and 49 min (40 atoms, 196 k-points) on 32 vCPUs (Intel Xeon).", "r²SCAN+U search for the lowest filling of the orbitals, 2 runs (20 atoms, 12 k-points, spin-polarised, light settings): 2.4 to 7.8 min each on 4 vCPUs (Intel Xeon).", "r²SCAN+U relaxation (20 atoms, 90 k-points, spin-polarised, 12 steps): 23 min on 16 vCPUs (Intel Xeon).", "r²SCAN+U relaxation, 3 runs (spin-polarised): from 33 min (20 atoms, 192 k-points, 8 steps) to 86 min (40 atoms, 100 k-points, 8 steps) on 32 vCPUs (Intel Xeon), summing to 3.0 h.", "r²SCAN+U relaxation, with its SCF unconverged, 3 runs (spin-polarised): from 13 min (20 atoms, 192 k-points) to 26 min (40 atoms, 100 k-points) on 16 vCPUs (Intel Xeon), summing to 57 min.", "r²SCAN+U single point, with its SCF unconverged, 3 runs (spin-polarised): from 11 min (40 atoms, 48 k-points, light settings) to 48 min (40 atoms, 196 k-points) on 16 vCPUs (Intel Xeon), summing to 88 min.", "r²SCAN+U single point with band energies, 4 runs (20 atoms, 392 k-points, spin-polarised): from 6.4 min (bands at 15 k-points) to 11 min (bands at 511 k-points) on 16 vCPUs (Intel Xeon), summing to 36 min.", "Together these used 278 vCPU-hours."]}}